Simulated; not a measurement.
{"formula": "K3FeO2", "space_group": "P4_12_12", "property": "electric field gradients and quadrupole couplings", "method": {"name": "r²SCAN", "program": "dft", "known_error": "In our tests on 74 crystals, none a known magnet or with a U, 83 quadrupole couplings lay typically 10% from the measured ones, but small ones can be far off, and in four salts with nearly degenerate d orbitals Fe's Mössbauer splittings were mostly 1.6 to 3 times too large."}, "notes": ["The gradients are for atoms at rest. Vzz is the tensor's principal value of largest size. A coupling is the size of eQVzz/h, for the isotope's tabulated quadrupole moment Q (Stone, IAEA, INDC(NDS)-0833, 2021). A site's number counts its element's sites in the structure's order.", "The gradients are those of the magnetic state, whose order, uneven filling of the orbitals or slight distortion can give a site a gradient or an asymmetry that the structure's symmetry forbids. Where it makes a site's atoms differ, the largest is given. An NQR line leaves out the hyperfine field of that order, which would split it.", "The remaining notes are on the crystal's structure and ground state.", "A real form can lie above another if it is made at high pressure or temperature. DFT can also misrank two forms, as r²SCAN puts rutile above anatase, and hcp Co above bcc.", "r²SCAN can choose the wrong magnetic order, or give one to a crystal that really has none.", "r²SCAN puts the magnetic metals Cr, Fe and Co too low in energy beside many of their compounds, so this crystal's energy above the hull may be too high."], "caution": "Some of these results are doubtful; see the notes after them.", "values": {"sites": {"K1": {"Vzz_1e21_V_per_m2": -7.62, "asymmetry": 0.44, "Vzz_axis": "at right angles to c (towards a neighbouring O)", "isotope": "39K", "quadrupole_coupling_size_MHz": 11.1, "highest_NQR_line_MHz": 5.73}, "K2": {"Vzz_1e21_V_per_m2": -0.31, "asymmetry": 0.03, "Vzz_axis": "at 44° to its shortest bond (to O)", "isotope": "39K", "quadrupole_coupling_size_MHz": 0.453, "highest_NQR_line_MHz": 0.226}, "Fe": {"Vzz_1e21_V_per_m2": -13.8, "asymmetry": 0.07}, "O": {"Vzz_1e21_V_per_m2": -0.71, "asymmetry": 0.88, "isotope": "17O", "quadrupole_coupling_size_MHz": 0.437, "highest_NQR_line_MHz": 0.118}}}, "structure": {"cell": {"a": 6.087, "c": 14.367}, "sites": [["K", "4a", 0.0112, 0.0112, 0], ["K", "8b", 0.0041, 0.4962, 0.625], ["Fe", "4a", 0.5002, 0.5002, 0], ["O", "8b", 0.2053, 0.2064, 0.2477]], "relaxed_in": "r²SCAN", "starting_structure": "a measured one from the Crystallography Open Database"}, "ground_state": {"method": "r²SCAN", "program": "dft", "energy_above_hull_meV_per_atom": 36, "magnetic_order": "antiferromagnetic"}, "notes_on_the_results": {"notes": ["Where the asymmetry is near 1, Vzz's sign and axis say little.", "The remaining notes are on the crystal's structure and ground state.", "Another structure of this formula, one built by analogy with a form of K₃CoO₂, in space group Pnma, lies 11 meV per atom below the crystal.", "Without a U, the gap in r²SCAN of a compound with moments on an open d shell can be several times too narrow."]}, "run_times": {"this_property": ["r²SCAN single point with electric field gradients (24 atoms, 72 k-points, spin-polarised): 48 s on 16 vCPUs (AMD EPYC)."]}}